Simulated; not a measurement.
{"formula": "CsK2PuF6", "space_group": "R3", "property": "Bader charges", "method": {"name": "r²SCAN+U (U = 1 eV on Pu), with Bader's analysis of the density", "program": "our DFT code", "known_error": "In our tests on over 100 crystals, our DFT code's and VASP's mean charges of an element differed by 0.01 e in the median, and by about 0.3 e at most, in perchlorates, where our DFT code's match a calculation with all the electrons."}, "notes": ["A Bader charge is not an oxidation state: in a salt it's usually smaller, and in an alloy it also counts how the atoms share the space.", "Our own script averages the atoms' charges, and gives any maximum of the density on a bond between two like atoms of a non-metal or metalloid to those atoms.", "The values leave out spin–orbit coupling.", "The remaining notes are on the crystal's structure and ground state.", "With spin–orbit coupling a gap in r²SCAN+U is usually too narrow, so it needn't be nearer the real one than the gap without.", "r²SCAN+U can choose the wrong magnetic order, or give one to a crystal that really has none."], "caution": "The crystal's structure or ground state is in some doubt; see the notes after the results.", "values": {"mean_charges_e": {"Cs": 0.92, "K": 0.89, "Pu": 2.28, "F": -0.83}, "mean_basin_volumes_Å3": {"Cs": 37.9, "K": 20.2, "Pu": 20.1, "F": 19.0}}, "structure": {"cell": {"a": 6.686, "c": 17.259}, "sites": [["Cs", "3a", 0, 0, 0], ["K", "3a", 0, 0, 0.2177], ["K", "3a", 0, 0, 0.7302], ["Pu", "3a", 0, 0, 0.5182], ["F", "9b", 0.0361, 0.3479, 0.1256], ["F", "9b", 0.0991, 0.7037, 0.274]], "relaxed_in": "r²SCAN+U (U = 1 eV on Pu)", "starting_structure": "a calculated one from the Alexandria database"}, "ground_state": {"method": "r²SCAN+U", "program": "our DFT code", "energy_above_hull_meV_per_atom": 49, "magnetic_order": "ferromagnetic", "kind_of_order_is_decided_in_this_method": false}, "notes_on_the_results": {"notes": ["The basins leave out 5% of the cell, where the density is under 0.001 electrons per bohr³.", "The remaining notes are on the crystal's structure and ground state.", "The ground state's moments on plutonium are the spins alone, without the orbital moments that spin–orbit coupling brings. The real moments on plutonium, and their order, may be quite different, or they may vanish.", "The magnetic order is undecided, since the lowest states are too close to rank with confidence.", "The gap depends on the order: in r²SCAN+U and on the same k-points, another state, with opposed spins and no net moment, has a gap that is 0.06 eV wider.", "An order of the f orbitals strains the crystal by up to 0.6% and shifts atoms by up to 0.07 Å, which is averaged out in the structure that is given."]}, "run_times": {"this_property": ["Our DFT code, r²SCAN+U single point with Bader charges (10 atoms, 210 k-points, spin-polarised): 2.0 min on 16 vCPUs (Intel Xeon)."]}}